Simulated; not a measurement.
{"formula": "YInSe3", "space_group": "P2_1/m", "property": "spin–orbit splittings at the band edges", "method": {"name": "r²SCAN with spin–orbit coupling", "program": "dft", "known_error": "In our tests on 11 semiconductors with no atom heavier than tellurium, r²SCAN's split-off energies were typically 5% under the measured ones (in Carrier and Wei, arXiv:cond-mat/0403409), while its gaps are usually too narrow, and its spin splittings have had only one test against measurement (Sakano et al., arXiv:1205.3005)."}, "notes": ["The bands, and so the gap, were made self-consistent with spin–orbit coupling, with no atom moved.", "The crystal has an inversion, which with time reversal keeps every level twofold, so no band's spins are split.", "Coordinates of k are in the reciprocal axes of the conventional cell.", "The remaining notes are on the crystal's structure and ground state.", "The gap in r²SCAN+rVV10 is typically 20 to 30% too narrow, by our tests."], "caution": "The crystal's structure or ground state is in some doubt; see the notes after the results.", "values": {"r²SCAN_gap_without_the_coupling_eV": 1.52, "r²SCAN_gap_with_the_coupling_eV": 1.51, "valence_top_at": "near k = (0, 0.15, 0)", "conduction_bottom_at": "near k = (0, 0, 0.12)", "valence_spin_splitting_meV": 0, "valence_spin_splitting_coefficient_α_eV_Å": 0, "conduction_spin_splitting_meV": 0, "conduction_spin_splitting_coefficient_α_eV_Å": 0}, "structure": {"cell": {"a": 7.171, "b": 4.113, "c": 10.22, "beta": 98.51}, "sites": [["Y", "2e", 0.2153, 0.25, 0.4292], ["In", "2e", 0.3842, 0.25, 0.8606], ["Se", "2e", 0.0405, 0.25, 0.6604], ["Se", "2e", 0.5296, 0.25, 0.6437], ["Se", "2e", 0.7373, 0.25, 0.0209]], "relaxed_in": "r²SCAN+rVV10", "starting_structure": "a calculated one from the Alexandria database"}, "ground_state": {"method": "r²SCAN+rVV10", "program": "dft", "energy_above_hull_meV_per_atom": 79, "magnetic_order": "none"}, "notes_on_the_results": {"notes": ["Without the coupling, neither edge is a threefold level that lies clear of the other bands, so no split-off energy is given.", "The remaining notes are on the crystal's structure and ground state.", "Another structure of this formula, one from OQMD in space group R3m, lies 53 meV per atom below the crystal."]}, "run_times": {"this_property": ["r²SCAN single point, 2 runs (10 atoms): 6 s (36 k-points) and 16 s (144 k-points) on 4 vCPUs (Intel Xeon).", "r²SCAN single point with band energies (10 atoms, 36 k-points, bands at 93 k-points): 11 s on 16 vCPUs (Intel Xeon).", "r²SCAN single point with band energies, 2 runs (10 atoms, 36 k-points): 8 s (bands at 11 k-points) and 10 s (bands at 20 k-points) on 4 vCPUs (Intel Xeon).", "r²SCAN+SOC single point with band energies (10 atoms, 36 k-points, with a search for the band edges over many further k-points): 13 s on 16 vCPUs (Intel Xeon).", "Together these used 9.1 vCPU-minutes."]}}